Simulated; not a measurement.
{"formula": "WN2", "space_group": "Fd-3m", "property": "Seebeck coefficient against doping and temperature", "of": {"carriers": "holes"}, "method": {"name": "Boltzmann equation at a constant relaxation time, on r²SCAN's bands with spin–orbit coupling", "program": "The DFT code and BoltzTraP2 26.3.1", "known_error": "In our tests on 18 doped crystals with gaps under 1 eV in r²SCAN, it missed 76 measured coefficients by 24 μV/K in the median, and nine in ten by under 100."}, "notes": ["BoltzTraP2 interpolated the bands from 344 k-points that symmetry leaves distinct, and misses further points near the edges by about 1 meV.", "Each mass is that of one parabolic band with as many holes and the same conductivity or Seebeck coefficient. Those are of the holes alone, and count the undoped crystal's own among them.", "While one sign of carrier conducts, the coefficient depends on how the relaxation time changes with energy, and not on its length. The second set of values has scattering in proportion to the density of states, which in doped crystals missed measurements by more, nearly always falling short, and sometimes had the wrong sign.", "The highest power factor is sought among the dopings of 10¹⁷ to 10²¹ per cm³ that give the coefficient the carriers' own sign, and leave the Fermi level within 0.5 eV of the gap.", "Doping only moves the Fermi level in the static crystal's bands, which is crude at 10²¹ per cm³. Phonon drag and polarons are left out, and whether the crystal can be so doped or so heated isn't calculated."], "caution": "Some of these results are doubtful; see the notes after them.", "structure": {"origin_choice": 2, "cell": {"a": 8.504}, "sites": [["W", "8a", 0.125, 0.125, 0.125], ["N", "16c", 0, 0, 0]], "relaxed_in": "r²SCAN", "starting_structure": "a calculated one from the Materials Project"}, "values": {"net_doping_per_cm3": [1e+18, 1e+19, 1e+20, 1e+21], "seebeck_coefficient_microvolt_per_K": {"300 K": [633, 434, 237, 58], "600 K": [691, 493, 295, 103], "900 K": [372, 522, 330, 136]}, "seebeck_coefficient_with_scattering_by_density_of_states_microvolt_per_K": {"300 K": [619, 420, 224, 42], "600 K": [659, 474, 276, 78], "900 K": [-394, 413, 304, 105]}, "conductivity_over_relaxation_time_1e18_per_ohm_m_s": {"300 K": [0.064, 0.64, 6.3, 52], "600 K": [0.055, 0.55, 5.4, 46], "900 K": [0.073, 0.47, 4.6, 39]}, "undoped_seebeck_coefficient_microvolt_per_K": {"600 K": -197, "900 K": -138}, "undoped_seebeck_coefficient_with_scattering_by_density_of_states_microvolt_per_K": {"600 K": -722, "900 K": -479}, "undoped_conductivity_over_relaxation_time_1e18_per_ohm_m_s": {"600 K": 0.0022, "900 K": 0.067}, "undoped_carriers_of_each_sign_per_cm3": {"600 K": 1.4e+16, "900 K": 4.7e+17}, "fermi_level_below_the_valence_band_top_eV": {"300 K": [-0.14, -0.08, -0.01, 0.11], "600 K": [-0.32, -0.2, -0.07, 0.09], "900 K": [-0.5, -0.34, -0.15, 0.06]}, "conductivity_mass_in_electron_masses": {"300 K": [0.44, 0.44, 0.45, 0.54], "600 K": [0.51, 0.51, 0.52, 0.61], "900 K": [0.61, 0.61, 0.62, 0.72]}, "seebeck_mass_in_electron_masses": {"300 K": [2.9, 2.9, 2.8, 1.9], "600 K": [2.3, 2.3, 2.3, 1.9], "900 K": [2.0, 2.0, 2.0, 1.8]}, "highest_power_factor_over_relaxation_time_1e10_W_per_m_K2_s": {"300 K": 39, "600 K": 64, "900 K": 80}, "doping_at_that_power_factor_per_cm3": {"300 K": 2e+20, "600 K": 4e+20, "900 K": 6e+20}, "seebeck_coefficient_at_that_power_factor_microvolt_per_K": {"300 K": 172, "600 K": 180, "900 K": 183}, "gap_of_these_bands_eV": 0.91}, "ground_state": {"method": "r²SCAN", "program": "dft", "energy_above_hull_meV_per_atom": 166, "magnetic_order": "none"}, "notes_on_the_results": {"notes": ["The undoped crystal's own electrons and holes change the coefficient by 10 μV/K or more up to 10¹⁸ per cm³ at 900 K, and the second set's often at heavier doping and lower temperature too. Those values hang on the gap, and on giving electrons and holes the same relaxation time. r²SCAN usually makes a gap too narrow. HSE06 gives these bands a gap of 1.36 eV.", "The bands have a gap of 0.91 eV, against a gap of 0.96 eV without spin–orbit coupling.", "Within 0.3 eV of their top, the valence bands have maxima at L (one valley) and at Γ (one valley, shared by 2 bands). Valleys with a barrier of under 15 meV between them count as one.", "The undoped values hang on the gap, and the coefficient above all on the assumption that electrons and holes have the same relaxation time. At 600 K they hold only for a perfect crystal, since a real one's defects can outnumber so few carriers. At 300 K the gap is too wide for the sums to give them.", "The remaining notes are on the crystal's structure and ground state.", "The crystal's relaxation moved far from the starting structure.", "The crystal's relaxation began in space group I-42d with 6 atoms in the primitive cell, and ended within 0.03 Å of the higher symmetry of space group Fd-3m.", "Another structure of this formula, one from the Materials Project in space group P6_3/mmc, lies 59 meV per atom below the crystal.", "At its size, the gap in r²SCAN is typically 20 to 40% too narrow, by our tests, and can be under half the real one."]}, "run_times": {"this_property": ["r²SCAN+SOC single point with band energies, 4 runs (6 atoms, 5×5×5 k-mesh): from 9 s (bands at 30 k-points) to 16 s (bands at 108 k-points) on 16 vCPUs (AMD EPYC), summing to 51 s.", "BoltzTraP2, band interpolation and Boltzmann transport (6 atoms, 10 bands, 344 irreducible k-points): 14 s on 4 vCPUs (AMD EPYC).", "BoltzTraP2, band interpolation and search for valleys (6 atoms, 10 bands, 344 irreducible k-points): 16 s on 4 vCPUs (AMD EPYC).", "Together these used 16 vCPU-minutes."]}}